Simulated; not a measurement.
{"formula": "CsUO2(NO3)3", "space_group": "R-3c", "property": "dielectric response", "method": {"name": "r²SCAN perturbation theory, at 0 K", "program": "dft", "known_error": "In our tests against measurements, in r²SCAN, electronic permittivities under 5, in transition metals' compounds, were typically 10% off (4 crystals), and static ones under 20 were 4% off (85, mostly measured at room temperature), but no tested crystal had Pa or a heavier actinide."}, "notes": ["The indices and the reflectance, at normal incidence, hold well below the gap and above the vibrations, and the polarisability is by Clausius and Mossotti's relation. A single permittivity is a mean over directions, and the single index and the reflectance follow from the mean electronic permittivity. The principal indices are listed lowest first, and the birefringence is their spread.", "Tensors have x along a and y in the plane of a and b, and a Born tensor is that of the atom at its site's listed position, with a row for each direction of the field. An element's sites are numbered in the structure's order.", "The listed frequencies are harmonic, at Γ and transverse, with each degenerate set given once. Stability away from Γ wasn't calculated.", "The values leave out spin–orbit coupling.", "The remaining notes are on the crystal's structure and ground state.", "Where empty 5f levels set the gap, that in r²SCAN can be far narrower than a hybrid functional's, and we haven't tested it against measurement.", "With spin–orbit coupling a gap in r²SCAN is usually too narrow, so it needn't be nearer the real one than the gap without."], "values": {"static_permittivity": 4.36, "electronic_permittivity": 2.43, "ionic_permittivity": 1.93, "refractive_index": 1.56, "principal_refractive_indices": [1.44, 1.614, 1.614], "birefringence": 0.174, "reflectance_below_the_gap": 0.048, "electronic_polarisability_Å3_per_formula_unit": 20.4, "static_permittivity_tensor": [[4.78, 0, 0], [0, 4.78, 0], [0, 0, 3.53]], "electronic_permittivity_tensor": [[2.61, 0, 0], [0, 2.61, 0], [0, 0, 2.07]], "born_charges_e": [{"site": "Cs", "mean": 1.43, "tensor": [[1.33, 0.18, 0], [-0.18, 1.33, 0], [0, 0, 1.62]]}, {"site": "U", "mean": 4.03, "tensor": [[3.68, 0, 0], [0, 3.68, 0], [0, 0, 4.74]]}, {"site": "N", "mean": 1.91, "tensor": [[3.31, 0, 0], [0, 2.18, 0.13], [0, 0.06, 0.24]]}, {"site": "O1", "mean": -1.12, "tensor": [[-0.53, -0.03, 0], [0.03, -0.53, 0], [0, 0, -2.31]]}, {"site": "O2", "mean": -1.01, "tensor": [[-2.11, 0, 0], [0, -0.57, -0.07], [0, -0.05, -0.34]]}, {"site": "O3", "mean": -0.99, "tensor": [[-1.04, 0.02, -0.08], [-0.09, -1.69, 0.06], [-0.05, 0.03, -0.24]]}], "infrared_active_frequencies_cm-1": [38, 55, 59, 66, 77, 86, 98, 107, 122, 171, 206, 215, 223, 239, 261, 714, 718, 741, 806, 808, 953, 1051, 1269, 1283, 1536], "permittivity_that_each_adds": [0.37, 0.28, 0.15, 0.08, 0.13, 0.15, 0.02, 0.11, 0.0, 0.0, 0.01, 0.1, 0.0, 0.12, 0.18, 0.0, 0.0, 0.02, 0.0, 0.0, 0.05, 0.01, 0.0, 0.07, 0.08], "other_optical_frequencies_cm-1": [33, 44, 45, 67, 68, 92, 96, 100, 111, 131, 150, 162, 205, 215, 223, 224, 227, 246, 262, 715, 718, 741, 750, 753, 806, 807, 876, 882, 959, 1052, 1054, 1055, 1287, 1299, 1539, 1541, 1571], "highest_polar_longitudinal_frequency_cm-1": 1576}, "structure": {"cell": {"a": 9.688, "c": 19.514}, "sites": [["Cs", "6b", 0, 0, 0], ["U", "6a", 0, 0, 0.25], ["N", "18e", 0.3012, 0, 0.25], ["O", "12c", 0, 0, 0.1595], ["O", "18e", 0.4262, 0, 0.25], ["O", "36f", 0.0384, 0.4999, 0.9123]], "relaxed_in": "r²SCAN", "starting_structure": "a calculated one from the Materials Project"}, "ground_state": {"method": "r²SCAN", "program": "dft", "energy_above_hull_meV_per_atom": 0, "magnetic_order": "none"}, "notes_on_the_results": {"notes": ["Of the 1.93 that the ions add to the mean permittivity, 0.37 comes from the vibration at 38 cm⁻¹ (kinetic energy 57% Cs and 27% O), 0.28 from that at 55 cm⁻¹ (94% Cs) and 0.18 from that at 261 cm⁻¹ (69% O and 26% U). The polar vibrations' mean frequency, weighted by what each adds and taken over inverse squares, is 64 cm⁻¹.", "The lowest optical vibration's kinetic energy is 59% U and 34% O, and the highest one's 68% N and 32% O.", "The structure's symmetry forbids piezoelectricity."]}, "run_times": {"this_property": ["r²SCAN DFPT Γ-point phonons, permittivity and Born charges with their ground state (32 atoms, 3×3×3 k-mesh): 12 min on 16 vCPUs (AMD EPYC)."]}}